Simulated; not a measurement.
{"formula": "Rb4LiI5", "space_group": "R-3m", "property": "spin–orbit splittings at the band edges", "method": {"name": "r²SCAN with spin–orbit coupling", "program": "dft", "known_error": "In our tests on 11 semiconductors with no atom heavier than tellurium, r²SCAN's split-off energies were typically 5% under the measured ones (in Carrier and Wei, arXiv:cond-mat/0403409), while its gaps are usually too narrow, and its spin splittings have had only one test against measurement (Sakano et al., arXiv:1205.3005)."}, "notes": ["The bands, and so the gap, were made self-consistent with spin–orbit coupling, with no atom moved.", "The crystal has an inversion, which with time reversal keeps every level twofold, so no band's spins are split.", "The remaining notes are on the crystal's structure and ground state.", "The gap of a halide in r²SCAN+rVV10 is typically 25 to 35% too narrow, by our tests.", "With spin–orbit coupling a gap in r²SCAN+rVV10 is usually too narrow, so it needn't be nearer the real one than the gap without."], "values": {"r²SCAN_gap_without_the_coupling_eV": 4.36, "r²SCAN_gap_with_the_coupling_eV": 4.1, "valence_top_at": "Γ", "conduction_bottom_at": "Γ", "valence_spin_splitting_meV": 0, "valence_spin_splitting_coefficient_α_eV_Å": 0, "conduction_spin_splitting_meV": 0, "conduction_spin_splitting_coefficient_α_eV_Å": 0}, "structure": {"cell": {"a": 4.908, "c": 63.019}, "sites": [["Rb", "6c", 0, 0, 0.2022], ["Rb", "6c", 0, 0, 0.3935], ["Li", "3a", 0, 0, 0], ["I", "3b", 0, 0, 0.5], ["I", "6c", 0, 0, 0.0956], ["I", "6c", 0, 0, 0.3089]], "relaxed_in": "r²SCAN+rVV10", "starting_structure": "a calculated one from the Alexandria database"}, "ground_state": {"method": "r²SCAN+rVV10", "program": "dft", "energy_above_hull_meV_per_atom": 42, "magnetic_order": "none"}, "notes_on_the_results": {"notes": ["Without the coupling, neither edge is a threefold level that lies clear of the other bands, so no split-off energy is given."]}, "run_times": {"this_property": ["r²SCAN single point, 2 runs (10 atoms): 10 s (25 k-points) and 22 s (121 k-points) on 4 vCPUs (Intel Xeon).", "r²SCAN single point with band energies, 2 runs (10 atoms, 25 k-points): 18 s (bands at 14 k-points) and 34 s (bands at 40 k-points) on 4 vCPUs (Intel Xeon).", "r²SCAN+SOC single point with band energies (10 atoms, 25 k-points, with a search for the band edges over many further k-points): 12 s on 16 vCPUs (Intel Xeon).", "Together these used 8.8 vCPU-minutes."]}}